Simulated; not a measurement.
{"formula": "TiOBr", "space_group": "Pmmn", "property": "relaxed structure and formation energy", "method": {"name": "r²SCAN+U+rVV10 (U = 1.4 eV on Ti)", "program": "dft", "known_error": "On oxides and halides with a U in our tests, it missed measured formation enthalpies by 0.03 eV per atom and volumes by 2% on average. Its competing phases and elements may have used one too. Put on one zero, their energies agreed within 0.13 meV per atom in nine of ten, but about one magnetic run in fifty ended in another state."}, "notes": ["The hull is built from a list of measured and predicted phases of these elements, in the same method. Most of those were relaxed by a learned potential and then loosely by DFT, which in a few left the potential's cell as it was.", "The energies of the metals with a U, and of O₂, F₂ and Cl₂, each have a shift that is fitted to measured formation enthalpies.", "The formation energy is relative to Ti's fitted energy, O₂'s fitted energy and solid Br₂.", "Its gap is called direct or indirect in the zone of the magnetic cell, which is twice as large as the crystal's primitive cell and folds its bands.", "In our tests on six oxides and oxyhalides of Ti or V with one d electron, the gap in r²SCAN with a U was 0.1 to 0.7 eV too narrow in three, but about 0.8 too wide in the three whose measured gaps are only 0.1 to 0.2 eV.", "r²SCAN+U+rVV10 can choose the wrong magnetic order, or give one to a crystal that really has none.", "A U can give moments to a compound with one d electron that really has none, as it does the metal SrVO₃, and VO₂, whose ions really pair."], "caution": "Some of these results are doubtful; see the notes after them.", "structure": {"origin_choice": 2, "cell": {"a": 3.522, "b": 3.777, "c": 8.504}, "sites": [["Ti", "2a", 0.25, 0.25, 0.1107], ["O", "2b", 0.25, 0.75, 0.0495], ["Br", "2b", 0.25, 0.75, 0.6705]], "relaxed_in": "r²SCAN+U+rVV10 (U = 1.4 eV on Ti)", "before_relaxation": {"source": "a measured one from the Crystallography Open Database", "space_group": "P2_1/m", "cell": {"a": 6.937, "b": 3.785, "c": 8.501, "beta": 90}, "sites": [["Ti", "2e", 0.1209, 0.25, 0.1127], ["Ti", "2e", 0.6291, 0.25, 0.109], ["O", "2e", 0.3725, 0.25, 0.9514], ["O", "2e", 0.8775, 0.25, 0.9466], ["Br", "2e", 0.3765, 0.25, 0.3274], ["Br", "2e", 0.8735, 0.25, 0.3316]]}}, "values": {"formation_energy_eV_per_atom": -2.435, "energy_above_hull_meV_per_atom": 0, "band_gap_eV": 1.3, "gap_is_direct": false, "least_direct_gap_eV": 1.41, "density_g_per_cm3": 4.22, "volume_Å3_per_atom": 18.86, "magnetic_order": "antiferromagnetic", "kind_of_order_is_decided_in_this_method": true, "net_moment_μB_per_formula_unit": 0.0, "dimensions_of_bonding": 2, "is_polar": false, "nearest_neighbours_Å": {"Ti–O": 1.96, "Ti–Br": 2.56}, "neighbours": {"Ti": "4 O (2 at 1.96 and 2 at 2.23 Å, the nearest two 149° apart) and 2 Br at 2.56 Å [TiO₄Br₂ octahedron, uneven bonds, angles 81 to 105°]", "O": "4 Ti (2 at 1.96 and 2 at 2.23 Å, the nearest two 149° apart)", "Br": "2 Ti at 2.56 Å (87° apart)"}, "shortest_distances_of_other_pairs_Å": {"Ti–Ti": 3.2}, "lowest_mixture_of_other_formulas": [{"formula": "Ti4O7", "space_group": "P1", "share_of_atoms": 0.524, "formation_energy_eV_per_atom": -3.248, "structure_is_from": "the Materials Project"}, {"formula": "TiBr2", "space_group": "P-3m1", "share_of_atoms": 0.286, "formation_energy_eV_per_atom": -1.465, "structure_is_from": "the Materials Project"}, {"formula": "TiBr3", "space_group": "P-1", "share_of_atoms": 0.191, "formation_energy_eV_per_atom": -1.432, "structure_is_from": "the Materials Project"}], "energy_above_that_mixture_meV_per_atom": -43}, "measured": ["Measured at an unlisted temperature: a = 3.487 Å, b = 3.787 Å and c = 8.529 Å (Zeitschrift für anorganische und allgemeine Chemie 387, 137, 1972; COD 1523160). The relaxed volume is 0.4% larger. In the measured cell, the relaxed fractional coordinates put every atom within 0.05 Å of its measured place.", "The calculation began from the structure of COD 2014900 (doi:10.1107/S010827010500867X).", "The measured optical gap is about 2 eV, between 4 and 300 K, by optical transmittance, on a single crystal, taken here to be of the form with space group Pmmn (Rückamp, thesis, 2006).", "The measured bulk modulus is 33.7 GPa, at room temperature, by x-ray diffraction under pressure, on a powder (Kuntscher et al., arXiv:0806.2396, 2008).", "The measured slope of the bulk modulus with pressure is 6.9, at room temperature, by x-ray diffraction under pressure, on a powder (Kuntscher et al., arXiv:0806.2396, 2008).", "The measured pressure of the first change of structure is about 14 GPa, at room temperature, by x-ray diffraction, on a powder, to a structure of another, undetermined symmetry (Kuntscher et al., arXiv:0710.4126, 2007).", "Measured: band gap 1.65 eV.", "Measured: density 4.24 g/cm³ (orthorhombic, X-ray diffraction).", "Measured: density 4.22 g/cm³ (293 K, pycnometry).", "Measured: optical gap 2.0 eV (roughly, between 4 and 300 K, by optical transmittance, on a single crystal).", "Measured: volume 18.77 Å³/atom (diffraction)."], "notes_on_the_results": {"notes": ["DFT reaches this structure both by itself and after a learned potential has taken the relaxation's first steps. No distortion of lower symmetry was looked for, except any that an order of spins or orbitals brings, so the crystal may be unstable against one.", "The crystal's relaxation began in space group P2_1/m with 12 atoms in the primitive cell, and ended within 0.03 Å of the higher symmetry of space group Pmmn.", "Through its 4 O and 2 Br, Ti shares edges with 6 Ti, and corners with 2 Ti (Ti–O–Ti 149°).", "The strongest bonds, judged by their lengths, form layers, and the shortest contact between those is Br–Br at 3.88 Å.", "No other structure of this formula was found to lie lower.", "Occupations of the d shells' natural orbitals, out of 1 for each spin, with U = 1.4 eV on Ti: Ti, majority 0.98, 0.25, 0.20, 0.13, 0.11 and minority 0.22, 0.19, 0.12, 0.10, 0.06.", "The electrons with a U may settle in several states, and this is the lowest that a search found in this cell."]}, "run_times": {"relaxation_and_ground_state": ["The learned potential PET-MAD, first guess at the structure, which DFT may not use (12 atoms): 13 s on 4 vCPUs (AMD EPYC).", "r²SCAN+U+rVV10 single point, 7 runs (12 atoms): from 9 s (40 k-points, light settings) to 28 s (48 k-points, spin-polarised) on 4 vCPUs (AMD EPYC), summing to 1.9 min.", "r²SCAN+U+rVV10 single point, 11 runs (spin-polarised, light settings): from 8 s (12 atoms, 40 k-points) to 19 s (24 atoms, 24 k-points) on 16 vCPUs (AMD EPYC), summing to 2.0 min.", "r²SCAN+U+rVV10 search for the lowest filling of the orbitals, 3 runs (12 atoms, spin-polarised, light settings): from 23 s (12 k-points) to 6.0 min (18 k-points) on 4 vCPUs (AMD EPYC), summing to 7.6 min.", "r²SCAN+U+rVV10 relaxation, 7 runs (12 atoms, spin-polarised): from 14 s (36 k-points, 5 steps) to 33 s (40 k-points, 6 steps) on 16 vCPUs (AMD EPYC), summing to 3.0 min.", "r²SCAN+U+rVV10 single point with band energies, 3 runs (12 atoms, 168 k-points, spin-polarised): from 16 s (bands at 51 k-points) to 28 s (bands at 155 k-points) on 16 vCPUs (AMD EPYC), summing to 68 s.", "Together these used 2.3 vCPU-hours."]}}